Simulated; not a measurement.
{"material": "amorphous Sn₆₈In₁₈W₈Zn₆ oxide", "nominal_atomic_percent": {"In": 6.14, "O": 65.87, "Sn": 23.21, "W": 2.73, "Zn": 2.05}, "how_its_cells_were_made": "The learned potential PET-MAD-S 1.6 cooled 6 melts of about 99 atoms (starting temperature 3200 to 3600 K) at 70 to 79 K/ps, with its pressure corrected to DFT's, to 45% of their starting temperature, and then to 300 K in a few ps. VASP, in r²SCAN+rVV10 without spin, then relaxed each glass's atoms and volume at 0 K. Springs kept the hot anions from pairing. So fast a quench leaves more disorder than a real glass has, and the composition may really crystallise or unmix.", "cell": "Number 2 of 6. One cell's values scatter about the glass's.", "atoms_in_the_cell": {"In": 6, "O": 66, "Sn": 23, "W": 3, "Zn": 2}, "structure": {"method": "A learned potential's quench, last relaxed in r²SCAN+rVV10 by our DFT code.", "cubic_cell_side_angstrom": 10.841, "positions_angstrom": {"In": [[0.81, 9.19, 3.81], [4.39, 8.41, 9.67], [9.79, 5.58, 3.47], [2.34, 9.69, 7.3], [1.61, 6.4, 5.78], [2.01, 2.17, 9.44]], "O": [[3.0, 0.87, 2.59], [10.56, 5.05, 1.5], [3.37, 5.15, 5.36], [4.26, 8.94, 6.97], [7.67, 7.65, 2.44], [8.27, 0.09, 3.22], [2.93, 4.03, 10.03], [5.8, 9.78, 4.88], [2.2, 2.75, 5.1], [2.23, 0.66, 0.23], [4.56, 3.59, 3.66], [6.22, 0.31, 7.39], [0.17, 9.88, 7.21], [0.43, 0.5, 3.62], [3.67, 3.36, 7.73], [10.6, 8.4, 10.44], [6.38, 3.63, 6.02], [8.28, 9.25, 6.54], [5.95, 7.47, 5.75], [0.5, 2.83, 0.09], [7.75, 5.87, 7.84], [1.65, 9.14, 1.9], [6.34, 5.48, 4.02], [2.97, 5.57, 2.06], [5.76, 7.35, 0.17], [9.87, 3.38, 4.45], [6.26, 8.16, 8.6], [7.79, 1.3, 5.38], [4.0, 9.01, 0.92], [10.47, 1.29, 5.94], [0.41, 4.98, 6.94], [7.9, 2.07, 0.38], [7.95, 9.53, 0.61], [8.65, 4.09, 9.84], [3.08, 0.72, 8.21], [4.7, 1.43, 5.22], [4.75, 7.87, 3.02], [3.49, 6.47, 9.12], [6.77, 2.32, 3.07], [10.38, 7.57, 2.69], [1.87, 3.3, 2.12], [0.5, 5.28, 9.6], [1.84, 7.57, 7.43], [9.1, 3.44, 7.14], [8.74, 0.82, 8.16], [0.36, 0.4, 9.4], [5.77, 10.66, 2.19], [5.68, 4.3, 1.28], [5.07, 5.46, 7.29], [1.91, 6.83, 0.27], [6.26, 2.55, 8.66], [0.88, 5.15, 4.27], [5.11, 10.34, 10.07], [5.76, 4.94, 9.75], [2.55, 9.93, 5.13], [8.69, 6.15, 5.33], [9.81, 2.11, 2.15], [4.63, 1.92, 10.68], [0.71, 2.29, 7.81], [8.16, 4.46, 2.35], [10.53, 10.82, 1.09], [10.04, 7.02, 8.15], [2.25, 9.01, 9.45], [0.12, 7.92, 5.28], [8.64, 6.56, 10.66], [2.52, 7.57, 4.12]], "Sn": [[1.03, 7.2, 9.24], [9.37, 3.59, 0.77], [6.34, 9.2, 6.86], [9.2, 7.91, 1.13], [1.53, 4.79, 0.57], [2.93, 7.57, 1.98], [8.58, 0.46, 1.27], [6.29, 0.68, 4.11], [1.05, 9.84, 0.02], [4.32, 3.35, 5.78], [2.63, 4.36, 3.61], [6.77, 5.67, 6.01], [4.97, 1.0, 8.8], [9.42, 7.71, 6.41], [9.68, 4.97, 8.37], [9.47, 1.45, 4.14], [4.23, 8.44, 4.9], [4.15, 0.3, 1.01], [1.05, 1.49, 1.86], [7.03, 6.61, 9.61], [7.5, 2.2, 7.15], [6.14, 8.61, 1.72], [0.33, 3.28, 5.97]], "W": [[6.35, 4.08, 2.87], [4.24, 4.9, 8.77], [10.46, 0.65, 7.76]], "Zn": [[2.87, 0.91, 4.52], [6.3, 3.05, 10.62]]}}, "density": {"method": "The volume that VASP's r²SCAN+rVV10 gave after the learned potential's quench.", "known_error": "It was 4% from the measured density (root mean square) in 45 oxide glasses and dense films.", "g_per_cm3": 6.72}, "thermal_conductivity": {"method": "Calculated by the harmonic theory of Allen and Feldman, in r²SCAN+rVV10 without spin, by our plane-wave PAW DFT code. That relaxed the cell's atoms again at its volume, to 0.003 eV/Å, and found its force constants by perturbation theory, at 500 eV and Γ. They were interpolated to 4×4×4 wavevectors, with the long-ranged forces of the Born charges. A mode's diffusivity sums its couplings to the others by the heat flux, and we gave that sum's delta function a Gaussian's standard deviation of 1.1 meV, which is four spacings of the lower half of the modes. The modes have Bose–Einstein statistics, and the structure is frozen at every temperature. Anharmonicity, the long free paths of sound waves, any electrons' heat and a film's interfaces are left out.", "known_error": "It usually reads low, and it failed its check on films. For about 55 bulk oxide glasses at room temperature, it gave a median 0.8 of the measured value, and 0.65 to 1.1 for eight in ten. About a quarter of those were measured as diffusivities, which we multiplied by our own heat capacities. For 19 oxide and nitride films the median was 0.8 too, but that range was 0.5 to 1.6, and it predicted the changes between one laboratory's films no better than assuming none. In–Zn and In–Ga–Zn oxides read 0.45 to 0.75, and no oxide of Hf or Zr could be checked. Other temperatures are nearly unchecked, and the cold values can be much lower still, as Si₃N₄'s was at 100 K.", "at_300_k_w_per_m_k": 0.789, "along_x_y_and_z_at_300_k_w_per_m_k": [0.762, 0.758, 0.848], "by_temperature_w_per_m_k": {"100 K": 0.428, "150 K": 0.574, "200 K": 0.674, "250 K": 0.742, "300 K": 0.789, "400 K": 0.847, "500 K": 0.879, "600 K": 0.897}}, "dielectric_response": {"method": "Perturbation theory in r²SCAN+rVV10 by our DFT code, on a shifted 2×2×2 mesh, with the ions' part from the harmonic modes at Γ. One soft mode can dominate that part in a cell.", "known_error": "These weren't themselves checked against measurements. In 356 oxide cells both constants were a median 2% above those of a method in VASP, whose static constant erred by about 25% against measured oxides. That one was 1.6 to 1.8 times too high for five of nine films with much La or Zr, and only 0.4 to 0.6 of the four highest measured constants, those of Nb₂O₅, SrTa₂O₆, LaLuO₃ and a bismuth borate.", "electronic_dielectric_constant": 4.39, "static_dielectric_constant": 15.1, "mean_born_charges_e": {"In": 3.52, "O": -2.1, "Sn": 4.18, "W": 5.54, "Zn": 2.38}}, "run_times": ["r²SCAN+rVV10 relaxation, perturbation theory with a field and Allen–Feldman sums in our DFT code (100 atoms): 483 s on 16 vCPUs (AMD EPYC)."]}